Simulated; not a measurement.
{"formula": "Fe6Al5Ge", "space_group": "P2/m", "property": "magnetic moments under pressure", "method": {"name": "r²SCAN, from cells of slightly less and more volume with the shape and atoms relaxed, at 0 K", "program": "dft", "known_error": "In our tests of r²SCAN on three strongly magnetic metals, the net moment's fall with pressure was within 12% of the measured one in two of them, but three times too small in YFe₂, and in 29 crystals whose d ln m/d ln V was 1 or more, another meta-GGA found no magnetic order in half, and typically differed by a factor of two in the rest."}, "notes": ["The remaining notes are on the crystal's structure and ground state.", "r²SCAN puts the magnetic metals Cr, Fe and Co too low in energy beside many of their compounds, so one that has been made can seem unstable, most of all where that element is among its competing phases.", "r²SCAN can give a metal moments that are too large, or that the real one lacks, and can choose the wrong order."], "values": {"log_moment_slope_with_log_volume": 1.25, "hydrostatic_bulk_modulus_GPa": 137}, "structure": {"cell": {"a": 4.321, "b": 5.483, "c": 6.424, "beta": 98.11}, "sites": [["Fe", "2i", 0, 0.2551, 0], ["Fe", "4o", 0.3319, 0.2509, 0.6706], ["Al", "1d", 0.5, 0, 0], ["Al", "2m", 0.1679, 0, 0.3341], ["Al", "2n", 0.1727, 0.5, 0.3408], ["Ge", "1e", 0.5, 0.5, 0]], "relaxed_in": "r²SCAN", "starting_structure": "a calculated one from the Alexandria database"}, "ground_state": {"method": "r²SCAN", "program": "dft", "energy_above_hull_meV_per_atom": 59, "magnetic_order": "antiferromagnetic"}, "notes_on_the_results": {"notes": ["With 2% less and more volume (steps of 0.02 in ln V), and the shape and atoms relaxed, in the same magnetic order, the pressure changes by +2.86 and −2.61 GPa, which is a bulk modulus of 137 GPa. Each 1% of volume changes a by 0.39%, b by 0.27% and c by 0.32%, and the angles too.", "The integral of the spin density's size, which is 1.20 μB per atom, changes by −2.50% when squeezed and by +2.51% when stretched, so d ln m/d ln V is 1.25.", "The remaining notes are on the crystal's structure and ground state.", "The crystal's relaxation began in space group Cmmm with 12 atoms in the primitive cell, and didn't keep that symmetry."]}, "run_times": {"this_property": ["r²SCAN relaxation in a fixed cell, 9 runs (24 atoms, 320 k-points, spin-polarised): from 45 s (2 steps) to 5.1 min (1 step) on 16 vCPUs (Intel Xeon), summing to 21 min."]}}